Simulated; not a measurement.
{"material": "amorphous SiO₂/largely crystalline HfO₂ with an oxide layer of 75% Ti and 25% Mg", "family": "dipole layers between amorphous silica and largely crystalline hafnia", "design": {"dopant": "Mg", "codopant": "Ti", "share": 75}, "added_cations_1e14_per_cm2": {"Mg": 1.81, "Ti": 5.44}, "method": "Learned potentials made this structure. NEP89 quenched the two films, and PET-MAD relaxed them, and then, with every mass set to 25 u, melted the middle of the stack at 5000 K, held it at 3200 K for 4.5 ps, cooled it to 1400 K in 9 ps and then to 100 K, and relaxed it. r²SCAN at 500 eV (PAW, Γ point, dipole correction) then relaxed it for up to 12 steps, towards 0.12 eV/Å. Atoms tagged 0 stayed where the potentials put them, and those tagged 2 moved as one body. The undoped stacks' and crystalline oxides' values were calculated beforehand in the DFT code, with the same PAW files. A threshold shift is the vacuum step of a blank, which is the same stack with a layer of HfO₂, less this stack's.", "check_against_measurements": "This method missed its check: for six elements, differences between mean shifts were 0.32 V off, where 0.25 was allowed and predicting no change gives 0.44. That supports a large change's direction, and not its size. The other quantities are unchecked. Measured with Ti alone, in other stacks: about +0.25 V for 1 nm of its oxide (Maeng et al., Applied Physics Letters 96, 082905, 2010).", "limits": "There is no silicon channel, gate metal or fixed charge, and the layer was put at the interface by hand. The potentials have no explicit long-range electrostatics. PET-MAD's energies favour large dipoles more than r²SCAN's do, so it probably exaggerates differences between layers. The slab's free faces can set its gap. The melt's height is fixed by an assumed volume for each oxide, which the added thickness mostly repeats.", "note": "This is one small glass. Its step scatters from glass to glass by 0.6 to 1.2 V, depending on the layer, so only the mean of many is a prediction. A state's shares are as the DFT code divides it among the atoms, and another division would give other shares.", "zero_of_the_shifts": "The blank only adds HfO₂ to HfO₂, which should shift nothing, yet its vacuum step lies 0.26 ± 0.05 V from that of the stack with no layer, for an unknown cause. So the zero of these shifts is unsure by about that much, and those from the blank were mostly more negative than the measured ones. This layer's mean shift is negative from the blank and positive from the stack with no layer, so the calculation doesn't show which way it moves a threshold.", "threshold_shift_of_all_cells_V": {"mean": -0.209, "standard_error": 0.064, "cells": 125, "mean_from_the_stack_with_no_layer": 0.057}, "r2SCAN": {"vacuum_step_hafnia_less_silica_eV": -1.788, "slab_gap_eV": 2.619, "highest_filled_state_shares": {"Si": 0.04, "O": 0.95, "Hf": 0.0, "Mg": 0.02, "Ti": 0.0}, "lowest_empty_state_shares": {"Si": 0.0, "O": 0.23, "Hf": 0.03, "Mg": 0.0, "Ti": 0.74}, "threshold_shift_V": -0.053, "largest_force_left_eV_per_angstrom": 0.11, "dopants": {"Mg": {"effective_coordination_number": 4.21, "oxygen_bond_angstrom": 2.022, "share_of_its_oxygens_on_Si": 0.44, "share_of_its_oxygens_on_Hf": 0.44}, "Ti": {"effective_coordination_number": 4.42, "oxygen_bond_angstrom": 1.87, "share_of_its_oxygens_on_Si": 0.5, "share_of_its_oxygens_on_Hf": 0.32}}, "Si_O_Si_bridges": 41, "oxygens_on_one_Si": 14, "O_O_bonds": 0}, "structure_from_the_learned_potentials": {"cell_angstrom": [10.5, 10.5, 29.0], "elements": "Si O O O O Si Si O O O Si O Si O O Si Si O Si Si O O O O O O O Si O O Si O O O O O O O Si O Si Si O O Si O Si O O O O Si O O O O Si O O O Si O O Si O O Si O O Si Si Si O O O O Hf O O Hf Hf O O O O O Hf O O O O O Hf O O O Hf O O O O O O Hf O O Hf Hf Hf O O O O O Hf O O Hf Hf Hf O O Hf O O Hf O O O O Hf Hf O O Hf O Hf O Hf Hf O Hf Hf O Mg O Ti Ti O O Ti O O Ti O O O Mg O O O O O O Ti Ti", "tags": "1111101001001000110101010100110100111100100110101001001000011110010110111121112112111211121211222122111121221212211111122222212121221122221222221111111111111111111111", "positions_angstrom": [[5.914, 5.766, 12.556], [6.301, 1.875, 15.185], [1.385, 9.572, 12.355], [4.446, 5.506, 13.218], [8.942, 0.784, 15.044], [1.683, 9.349, 6.034], [9.177, 6.832, 9.732], [3.358, 4.165, 8.629], [4.925, 0.256, 5.791], [7.53, 0.195, 10.2], [9.61, 0.079, 6.218], [5.833, 0.377, 8.258], [3.196, 1.914, 11.704], [0.012, 7.313, 8.91], [5.95, 8.423, 5.462], [5.747, 9.278, 8.528], [7.565, 1.784, 9.902], [1.58, 1.575, 11.816], [7.364, 8.308, 6.306], [3.624, 4.267, 13.847], [2.105, 6.207, 7.877], [0.407, 4.589, 12.744], [8.967, 1.576, 6.04], [6.308, 4.858, 11.256], [4.511, 8.769, 7.582], [5.275, 8.799, 9.996], [7.072, 8.589, 7.889], [4.584, 9.181, 5.988], [8.261, 2.746, 11.059], [1.078, 7.003, 11.794], [1.116, 0.447, 8.339], [3.69, 1.344, 15.85], [8.209, 4.13, 6.73], [3.106, 8.949, 5.31], [3.712, 0.158, 20.055], [9.576, 5.694, 10.807], [6.083, 2.44, 10.191], [3.303, 3.302, 12.607], [8.014, 2.541, 6.962], [8.266, 6.064, 8.63], [4.969, 2.34, 15.948], [0.682, 6.831, 7.505], [0.907, 7.991, 6.427], [8.958, 3.367, 14.462], [4.53, 7.634, 10.874], [1.533, 2.036, 8.324], [6.754, 3.334, 11.401], [8.243, 2.182, 8.534], [1.567, 4.996, 10.277], [2.145, 10.183, 7.346], [6.48, 2.259, 6.554], [0.86, 0.216, 11.387], [10.131, 0.107, 7.775], [10.202, 5.732, 6.849], [2.276, 4.77, 14.622], [7.892, 6.78, 6.137], [8.597, 5.654, 7.081], [3.987, 2.076, 7.364], [8.492, 9.428, 5.898], [8.549, 8.084, 10.55], [0.551, 5.519, 11.434], [3.787, 6.501, 9.937], [5.782, 7.201, 11.842], [5.31, 1.259, 6.995], [0.48, 10.253, 5.34], [3.41, 2.077, 10.083], [3.064, 2.584, 8.562], [1.186, 10.362, 9.835], [3.447, 8.144, 11.964], [2.675, 5.5, 9.197], [1.956, 8.107, 12.561], [0.188, 7.81, 14.816], [3.738, 7.925, 19.972], [8.971, 5.076, 18.292], [1.966, 9.295, 21.876], [6.416, 2.874, 12.91], [7.148, 9.085, 17.964], [2.158, 8.239, 18.03], [8.965, 9.295, 21.874], [3.827, 9.29, 18.493], [1.914, 6.882, 19.565], [3.716, 8.969, 23.688], [0.063, 7.93, 19.35], [2.287, 0.238, 17.955], [0.335, 0.164, 19.917], [1.962, 1.322, 21.674], [0.335, 4.218, 18.361], [0.27, 5.484, 20.026], [3.695, 5.411, 20.042], [5.465, 4.043, 21.874], [7.126, 2.634, 19.595], [8.966, 4.047, 21.878], [5.486, 6.765, 19.592], [8.926, 10.117, 18.231], [3.715, 1.276, 23.628], [0.214, 6.528, 23.639], [3.717, 10.408, 22.158], [7.31, 4.503, 16.224], [7.216, 6.527, 23.634], [1.967, 4.047, 21.873], [9.475, 8.501, 13.943], [7.193, 0.186, 20.03], [5.316, 8.008, 17.951], [5.503, 1.407, 19.545], [0.218, 3.717, 23.688], [7.181, 7.96, 19.786], [5.465, 7.822, 23.264], [0.214, 10.41, 22.159], [7.15, 4.096, 18.226], [7.214, 3.717, 23.69], [0.198, 2.633, 19.56], [0.215, 8.97, 23.687], [8.963, 1.323, 21.678], [5.237, 2.792, 17.533], [3.715, 4.213, 18.426], [5.485, 0.045, 18.076], [3.749, 2.678, 19.717], [8.907, 1.27, 19.433], [8.85, 6.776, 19.506], [8.965, 7.823, 23.265], [8.967, 6.574, 21.68], [3.717, 6.527, 23.636], [5.465, 2.571, 23.264], [5.463, 1.322, 21.678], [0.215, 1.277, 23.631], [1.967, 1.503, 19.584], [7.214, 8.968, 23.689], [7.188, 9.23, 15.93], [5.463, 6.57, 21.681], [0.268, 0.938, 16.919], [8.966, 2.572, 23.264], [1.964, 7.824, 23.268], [8.315, 7.393, 17.601], [7.159, 5.39, 19.984], [0.216, 5.162, 22.165], [5.466, 9.293, 21.872], [3.716, 5.16, 22.163], [7.216, 1.276, 23.635], [0.435, 9.478, 17.963], [7.216, 5.159, 22.162], [1.964, 6.574, 21.683], [1.966, 2.572, 23.26], [7.217, 10.41, 22.161], [3.715, 3.718, 23.688], [5.831, 1.006, 13.294], [7.018, 5.426, 13.697], [9.602, 2.172, 15.981], [7.222, 3.745, 14.522], [8.669, 2.407, 17.632], [10.263, 6.233, 15.042], [1.926, 1.635, 16.383], [4.202, 0.881, 12.359], [9.748, 0.155, 11.617], [0.508, 4.424, 14.554], [2.095, 2.893, 17.744], [5.414, 5.256, 18.153], [1.679, 7.829, 14.145], [8.81, 5.874, 16.37], [7.252, 10.046, 13.008], [10.33, 4.117, 16.41], [4.546, 3.708, 15.109], [2.024, 5.394, 18.125], [0.973, 2.447, 15.057], [0.167, 8.637, 16.202], [8.224, 9.71, 14.598], [8.289, 9.657, 11.437]]}, "structure_after_r2SCAN": {"cell_angstrom": [10.5, 10.5, 29.0], "elements": "Si O O O O Si Si O O O Si O Si O O Si Si O Si Si O O O O O O O Si O O Si O O O O O O O Si O Si Si O O Si O Si O O O O Si O O O O Si O O O Si O O Si O O Si O O Si Si Si O O O O Hf O O Hf Hf O O O O O Hf O O O O O Hf O O O Hf O O O O O O Hf O O Hf Hf Hf O O O O O Hf O O Hf Hf Hf O O Hf O O Hf O O O O Hf Hf O O Hf O Hf O Hf Hf O Hf Hf O Mg O Ti Ti O O Ti O O Ti O O O Mg O O O O O O Ti Ti", "tags": "1111101001001000110101010100110100111100100110101001001000011110010110111121112112111211121211222122111121221212211111122222212121221122221222221111111111111111111111", "positions_angstrom": [[6.019, 5.643, 12.515], [6.416, 1.712, 15.094], [1.468, 9.46, 12.291], [4.594, 5.382, 13.262], [9.022, 0.557, 14.965], [1.683, 9.349, 6.034], [9.2, 6.788, 9.729], [3.358, 4.165, 8.629], [4.925, 0.256, 5.791], [7.619, 0.092, 10.115], [9.61, 0.079, 6.218], [5.833, 0.377, 8.258], [3.262, 1.823, 11.674], [0.012, 7.313, 8.91], [5.95, 8.423, 5.462], [5.747, 9.278, 8.528], [7.594, 1.686, 9.874], [1.653, 1.492, 11.852], [7.364, 8.308, 6.306], [3.734, 4.141, 13.83], [2.105, 6.207, 7.877], [0.468, 4.406, 12.653], [8.967, 1.576, 6.04], [6.324, 4.72, 11.204], [4.511, 8.769, 7.582], [5.295, 8.763, 10.0], [7.072, 8.589, 7.889], [4.584, 9.181, 5.988], [8.278, 2.626, 11.055], [1.142, 6.88, 11.835], [1.116, 0.447, 8.339], [3.837, 1.067, 15.743], [8.209, 4.13, 6.73], [3.106, 8.949, 5.31], [3.822, -0.143, 19.925], [9.593, 5.658, 10.815], [6.097, 2.286, 10.188], [3.432, 3.208, 12.565], [8.014, 2.541, 6.962], [8.266, 6.064, 8.63], [5.072, 2.116, 15.865], [0.682, 6.831, 7.505], [0.907, 7.991, 6.427], [9.075, 3.141, 14.351], [4.594, 7.565, 10.87], [1.533, 2.036, 8.324], [6.763, 3.2, 11.372], [8.243, 2.182, 8.534], [1.56, 4.95, 10.23], [2.145, 10.183, 7.346], [6.48, 2.259, 6.554], [0.922, 0.148, 11.39], [10.131, 0.107, 7.775], [10.202, 5.732, 6.849], [2.358, 4.653, 14.538], [7.892, 6.78, 6.137], [8.597, 5.654, 7.081], [3.987, 2.076, 7.364], [8.492, 9.428, 5.898], [8.563, 8.017, 10.562], [0.572, 5.43, 11.413], [3.802, 6.469, 9.938], [5.868, 7.074, 11.787], [5.31, 1.259, 6.995], [0.48, 10.253, 5.34], [3.431, 2.039, 10.062], [3.064, 2.584, 8.562], [1.2, 10.346, 9.825], [3.545, 8.015, 12.02], [2.675, 5.5, 9.197], [2.034, 8.003, 12.556], [0.246, 7.6, 14.732], [3.852, 7.638, 19.842], [9.092, 4.804, 18.201], [2.077, 9.002, 21.756], [6.423, 2.74, 12.876], [7.257, 8.795, 17.84], [2.252, 7.953, 17.919], [9.076, 9.002, 21.754], [3.937, 8.993, 18.358], [2.025, 6.588, 19.445], [3.828, 8.676, 23.568], [0.171, 7.64, 19.244], [2.404, -0.047, 17.822], [0.458, -0.13, 19.794], [2.073, 1.029, 21.554], [0.442, 3.926, 18.256], [0.393, 5.189, 19.916], [3.797, 5.122, 19.925], [5.576, 3.75, 21.754], [7.239, 2.341, 19.463], [9.077, 3.754, 21.758], [5.598, 6.482, 19.471], [9.026, 9.852, 18.124], [3.826, 0.983, 23.508], [0.325, 6.235, 23.519], [3.828, 10.115, 22.038], [7.42, 4.26, 16.136], [7.327, 6.234, 23.514], [2.078, 3.754, 21.753], [9.561, 8.307, 13.836], [7.3, -0.094, 19.92], [5.433, 7.712, 17.83], [5.613, 1.114, 19.424], [0.329, 3.424, 23.567], [7.29, 7.683, 19.675], [5.576, 7.529, 23.144], [0.326, 10.117, 22.039], [7.276, 3.829, 18.132], [7.325, 3.424, 23.569], [0.326, 2.345, 19.46], [0.326, 8.677, 23.567], [9.074, 1.03, 21.557], [5.35, 2.505, 17.454], [3.823, 3.926, 18.313], [5.599, -0.245, 17.961], [3.851, 2.395, 19.606], [9.014, 0.989, 19.324], [8.961, 6.502, 19.401], [9.076, 7.53, 23.145], [9.078, 6.281, 21.56], [3.828, 6.234, 23.516], [5.576, 2.278, 23.144], [5.574, 1.029, 21.558], [0.326, 0.984, 23.51], [2.088, 1.209, 19.459], [7.325, 8.675, 23.568], [7.267, 8.96, 15.809], [5.574, 6.277, 21.56], [0.391, 0.675, 16.791], [9.076, 2.278, 23.143], [2.076, 7.531, 23.148], [8.408, 7.107, 17.496], [7.275, 5.107, 19.874], [0.327, 4.869, 22.045], [5.577, 9.0, 21.752], [3.827, 4.867, 22.043], [7.327, 0.983, 23.515], [0.538, 9.207, 17.873], [7.327, 4.866, 22.042], [2.075, 6.281, 21.563], [2.077, 2.279, 23.14], [7.328, 10.117, 22.041], [3.826, 3.425, 23.568], [5.887, 0.842, 13.227], [7.175, 5.26, 13.6], [9.734, 1.932, 15.87], [7.357, 3.564, 14.42], [8.842, 2.166, 17.542], [10.349, 6.016, 14.905], [2.058, 1.341, 16.25], [4.249, 0.756, 12.301], [9.815, 0.106, 11.654], [0.615, 4.216, 14.454], [2.201, 2.598, 17.62], [5.525, 4.965, 18.057], [1.763, 7.749, 14.144], [8.94, 5.611, 16.272], [7.307, 9.904, 12.944], [10.441, 3.913, 16.3], [4.562, 3.508, 15.121], [2.133, 5.104, 18.01], [1.087, 2.233, 14.975], [0.168, 8.362, 16.148], [8.299, 9.494, 14.498], [8.366, 9.6, 11.397]]}, "run_times": ["melt and quench of 2 cells with the learned potential PET-MAD, 64 runs (166 atoms): 2,293 to 5,733 s each on 4 vCPUs (AMD EPYC, Intel Xeon).", "r²SCAN relaxation, 127 runs (166 atoms): 90 to 1,188 s each on 16 vCPUs (AMD EPYC, Intel Xeon).", "HSE06 single point, 4 runs (166 atoms): 429 to 590 s each on 16 vCPUs (AMD EPYC)."]}